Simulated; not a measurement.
{"formula": "Cu3N", "space_group": "Pm-3m", "property": "the gap in a hybrid made for molecules, with unscreened exchange at long range", "method": {"name": "a long-range corrected hybrid, starting from the crystal as relaxed in r²SCAN", "program": "dft", "settings": {"hybrid": "LC-wPBE"}, "run_in": "LC-ωPBE", "as_run": ["The DFT code calculated the crystal as relaxed in r²SCAN, with no atom moved, in LC-ωPBE, which has no exact exchange at short range and 100% at long range, on PBE."], "in_general": "CAM-B3LYP (Yanai et al., 2004) and LC-ωPBE (Vydrov and Scuseria, 2006) lack a crystal's screening. Spin–orbit coupling and zero-point motion are left out. Allowing for those, in our tests CAM-B3LYP's gaps were 1 to 3 eV too wide in semiconductors and main-group oxides, and LC-ωPBE's 4 to 5, reaching 5 and 7 with partly filled d shells. CAM-B3LYP was within about 1 eV in alkali halides and alkaline-earth fluorides. The DFT code gives the levels and the moments. Our own scripts find the band edges, taking levels between the k-mesh's points from a like hybrid of shorter range."}, "notes": ["The DFT code calculated the crystal as relaxed in r²SCAN, with no atom moved, in LC-ωPBE, which has no exact exchange at short range and 100% at long range, on PBE."], "structure": {"cell": {"a": 3.788}, "sites": [["Cu", "3c", 0, 0.5, 0.5], ["N", "1b", 0.5, 0.5, 0.5]], "relaxed_in": "r²SCAN", "starting_structure": "a measured one from the Crystallography Open Database"}, "values": {"band_gap_by_LC-ωPBE_in_eV": 4.57}, "notes_on_the_results": {"notes": ["Band gap (LC-ωPBE): 4.57 eV, indirect, from R to M. The least direct gap is 5.55 eV, at R. r²SCAN's own gap is 0.23 eV, and its least direct gap is 0.81 eV."]}, "run_times": {"this_calculation": ["LC-ωPBE single point (4 atoms, 256 k-points): 8 s on 16 vCPUs (Intel Xeon).", "The DFT code, double-range-separated hybrid single point with band energies (4 atoms, 256 k-points, bands at 1 k-point): 14 s on 16 vCPUs (Intel Xeon).", "Together these used 5.9 vCPU-minutes."]}}